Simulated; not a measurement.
{"formula": "Bi2Te3", "space_group": "R-3m", "property": "sound speeds, the Debye temperature, and rough estimates of the thermal conductivity", "method": {"name": "Christoffel's equation for sound, starting from the crystal as relaxed in AM05", "program": "VASP 6.6.1", "in_general": "The elastic constants, from strained cells in the ground state's own method, give the speeds and the Debye temperature. Cahill's model gives the conductivity of a glass, and Slack's formula a rough one for the crystal, with no scattering calculated and the anharmonicity guessed from Poisson's ratio. In our test on 51 measured crystals, with r²SCAN's elastic constants, Slack's was typically off by a factor of 2.6, either way. The ground state's own program gives the stresses. Our own scripts fit the elastic constants to them, and apply the published formulas."}, "caution": "Some of these results are doubtful; see the notes after them.", "structure": {"cell": {"a": 4.368, "c": 45.776}, "sites": [["Bi", "6c", 0, 0, 0.3777], ["Te", "3a", 0, 0, 0], ["Te", "6c", 0, 0, 0.2516]], "relaxed_in": "AM05", "starting_structure": "a measured one from the Crystallography Open Database"}, "values": {"longitudinal_sound_speed_of_a_polycrystal_in_km/s": null, "shear_sound_speed_of_a_polycrystal_in_km/s": null, "Debye_mean_of_the_sound_speeds_in_km/s": null, "highest_sound_speed_in_any_direction_in_km/s": null, "lowest_sound_speed_in_any_direction_in_km/s": null, "acoustic_impedance_of_a_polycrystal_in_MRayl": null, "Debye_temperature_from_the_elastic_constants_in_K": null, "least_lattice_thermal_conductivity_at_300_K_by_Cahill's_model_in_W/(m_K)": null, "lattice_thermal_conductivity_at_300_K_by_Slack's_formula_in_W/(m_K)": null}, "notes_on_the_results": {"notes": ["Sound, from the elastic constants by VASP's AM05: there are no speeds to give.", "Elastic constants in GPa (atoms relaxed under strains of about 1%, x along a and y in the plane of a and b): C₁₁ = 35.9, C₁₂ = 8.9, C₁₃ = 0.2, C₃₃ = 0.4, C₄₄ = 0.1, C₁₄ = −0.1.", "Hill's mean would give a bulk modulus of 5.3 GPa and a shear modulus of 3.5 GPa. Those may be far off, and don't count as results, since the strain ε₃ costs too little to tell whether the crystal is mechanically stable."], "on_the_method": {"caveats": ["Its layers, chains or molecules are all but unbound in this functional, so its volume probably depends on where the relaxation stopped."]}}, "run_times": {"this_calculation": ["The learned potential PET-OMat, finite-difference Hessian to precondition DFT's relaxation, 5 runs (5 atoms): 8 to 10 s each on 4 vCPUs (AMD EPYC), summing to 46 s.", "VASP, AM05 relaxation in a fixed cell for the elastic constants, 5 runs (5 atoms, 256 k-points): from 5.0 min (2 steps) to 32 min (3 steps) on 16 vCPUs, summing to 98 min.", "VASP, AM05 single point for the elastic constants (5 atoms, 256 k-points): 5.8 min on 16 vCPUs (AMD EPYC).", "Together these used 28 vCPU-hours."]}}